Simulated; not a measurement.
{"formula": "YZrF7", "space_group": "P2_1", "property": "phonon spectrum", "method": {"name": "harmonic phonons by finite displacements in r²SCAN", "program": "Our DFT code for the forces and phonopy 4.13 for the interpolation, with our own scripts for the force constants and sums", "known_error": "In our tests of r²SCAN, 11 of 136 crystals with a measured structure had an imaginary mode, and in 7 crystals whose lowest mode was at 20i to 73i cm⁻¹, VASP's lay within 9 cm⁻¹ of it."}, "notes": ["The LO–TO splitting is from Born charges and ε∞ found by perturbation theory in our DFT code with r²SCAN.", "The optical frequencies at Γ are without the shift of the longitudinal modes.", "The zone's boundary is listed only where a wave doubles the cell.", "A negative frequency is an imaginary one.", "Wavevectors q are in the reciprocal axes of the conventional cell.", "The remaining notes are on the crystal's structure and ground state.", "The gap of a halide in r²SCAN is typically 25 to 35% too narrow, by our tests."], "caution": "Some of these results are doubtful; see the notes after them.", "structure": {"cell": {"a": 6.038, "b": 5.767, "c": 8.218, "beta": 103.09}, "sites": [["Y", "2a", 0.1521, 0, 0.1869], ["Zr", "2a", 0.316, 0.9925, 0.7258], ["F", "2a", 0.0378, 0.2933, 0.0179], ["F", "2a", 0.0686, 0.2314, 0.7087], ["F", "2a", 0.1004, 0.721, 0.7095], ["F", "2a", 0.2657, -0.0017, 0.4759], ["F", "2a", 0.3626, 0.9909, 0.9755], ["F", "2a", 0.4375, 0.2535, 0.265], ["F", "2a", 0.4311, 0.7294, 0.2541]], "relaxed_in": "r²SCAN", "starting_structure": "a calculated one from the Materials Project"}, "values": {"has_imaginary_modes": null, "highest_frequency_cm-1": 639, "optical_frequencies_at_gamma_cm-1": [32, 34, 55, 62, 78, 88, 120, 122, 133, 141, 145, 150, 155, 159, 162, 171, 173, 180, 184, 187, 188, 190, 200, 207, 214, 229, 229, 246, 252, 265, 266, 270, 286, 289, 291, 308, 316, 422, 450, 461, 472, 472, 475, 477, 485, 490, 499, 514, 584, 617, 636], "highest_longitudinal_frequency_at_gamma_cm-1": 638, "frequencies_at_zone_boundary_cm-1": {"q = (1/2, 0, 0)": [-5, 54, 63, 78, 84, 88, 94, 97, 105, 117, 122, 134, 138, 140, 147, 149, 157, 160, 170, 178, 181, 185, 189, 202, 207, 208, 214, 227, 236, 236, 240, 245, 248, 267, 270, 277, 295, 297, 304, 314, 420, 444, 462, 469, 472, 473, 481, 482, 495, 506, 612, 616, 630, 630], "q = (1/2, 0, 1/2)": [13, 60, 77, 83, 89, 89, 97, 97, 108, 113, 124, 125, 134, 142, 147, 155, 159, 162, 171, 184, 185, 194, 196, 206, 208, 213, 216, 220, 226, 228, 236, 244, 254, 261, 269, 278, 285, 298, 308, 320, 420, 445, 464, 467, 473, 475, 476, 478, 489, 491, 616, 624, 634, 639], "q = (0, 0, 1/2)": [26, 35, 40, 43, 56, 62, 74, 92, 106, 109, 119, 128, 132, 141, 146, 153, 155, 158, 162, 171, 175, 189, 190, 202, 206, 208, 212, 221, 230, 252, 254, 256, 258, 272, 276, 283, 292, 294, 296, 318, 423, 450, 468, 472, 473, 475, 479, 488, 492, 496, 609, 612, 630, 634], "q = (1/2, 1/2, 0)": [50, 50, 67, 67, 73, 73, 99, 99, 117, 117, 131, 131, 140, 140, 149, 149, 155, 155, 170, 170, 180, 180, 186, 186, 197, 197, 203, 203, 208, 208, 251, 251, 276, 276, 284, 284, 302, 302, 318, 318, 436, 436, 463, 463, 479, 479, 492, 492, 509, 509, 581, 581, 617, 617], "q = (1/2, 1/2, 1/2)": [69, 69, 73, 73, 91, 91, 103, 103, 118, 118, 127, 127, 136, 136, 145, 145, 146, 146, 165, 165, 183, 183, 188, 188, 199, 199, 210, 210, 233, 233, 240, 240, 260, 260, 292, 292, 303, 303, 313, 313, 436, 436, 464, 464, 476, 476, 486, 486, 506, 506, 597, 597, 617, 617], "q = (0, 1/2, 0)": [74, 74, 89, 89, 93, 93, 105, 105, 118, 118, 127, 127, 140, 140, 147, 147, 158, 158, 170, 170, 181, 181, 190, 190, 200, 200, 214, 214, 232, 232, 246, 246, 258, 258, 283, 283, 294, 294, 308, 308, 434, 434, 462, 462, 476, 476, 485, 485, 501, 501, 615, 615, 625, 625], "q = (0, 1/2, 1/2)": [77, 77, 90, 90, 99, 99, 105, 105, 115, 115, 127, 127, 137, 137, 152, 152, 165, 165, 172, 172, 180, 180, 194, 194, 205, 205, 221, 221, 228, 228, 243, 243, 250, 250, 270, 270, 304, 304, 312, 312, 435, 435, 462, 462, 471, 471, 482, 482, 492, 492, 616, 616, 636, 636]}, "dispersion_cm-1": {"(ζ, 0, 0)": {"ζ = 0": [0, 0, 0, 32, 34, 55, 62, 78, 88, 120, 122, 133, 141, 145, 150, 157, 159, 162, 173, 175, 180, 184, 187, 190, 200, 200, 213, 228, 229, 244, 246, 262, 265, 266, 280, 286, 291, 291, 308, 316, 422, 450, 461, 472, 473, 477, 479, 490, 494, 514, 584, 614, 633, 636], "ζ = 1/4*": [15, 36, 47, 60, 69, 78, 86, 88, 92, 105, 120, 125, 140, 144, 151, 156, 158, 166, 170, 175, 180, 186, 189, 201, 202, 210, 216, 221, 230, 237, 243, 253, 256, 270, 276, 281, 292, 296, 306, 315, 421, 447, 462, 470, 473, 474, 480, 485, 496, 511, 599, 614, 630, 636], "ζ = 1/2": [-5, 54, 63, 78, 84, 88, 94, 97, 105, 117, 122, 134, 138, 140, 147, 149, 157, 160, 170, 178, 181, 185, 189, 202, 207, 208, 214, 227, 236, 236, 240, 245, 248, 267, 270, 277, 295, 297, 304, 314, 420, 444, 462, 469, 472, 473, 481, 482, 495, 506, 612, 616, 630, 630]}, "(0, ζ, 0)": {"ζ = 0": [0, 0, 0, 32, 34, 55, 62, 78, 88, 120, 123, 133, 143, 146, 150, 155, 159, 162, 171, 173, 183, 187, 188, 190, 197, 207, 214, 228, 229, 244, 249, 252, 265, 267, 270, 286, 289, 291, 309, 316, 426, 450, 462, 473, 475, 476, 485, 486, 499, 514, 584, 617, 626, 638], "ζ = 1/4*": [41, 53, 59, 66, 67, 80, 92, 94, 102, 117, 122, 127, 137, 146, 150, 154, 157, 162, 170, 173, 178, 179, 189, 190, 201, 213, 215, 224, 230, 239, 242, 253, 255, 265, 275, 279, 292, 297, 309, 314, 427, 446, 463, 465, 475, 477, 484, 487, 499, 509, 597, 617, 622, 636], "ζ = 1/2": [74, 74, 89, 89, 93, 93, 105, 105, 118, 118, 127, 127, 140, 140, 147, 147, 158, 158, 170, 170, 181, 181, 190, 190, 200, 200, 214, 214, 232, 232, 246, 246, 258, 258, 283, 283, 294, 294, 308, 308, 434, 434, 462, 462, 476, 476, 485, 485, 501, 501, 615, 615, 625, 625]}, "(0, 0, ζ)": {"ζ = 0": [0, 0, 0, 32, 34, 55, 62, 78, 88, 120, 122, 135, 141, 145, 150, 155, 159, 163, 173, 176, 180, 184, 188, 190, 196, 200, 213, 223, 229, 246, 251, 261, 266, 266, 279, 286, 291, 291, 308, 316, 422, 452, 461, 472, 473, 477, 477, 490, 492, 514, 584, 616, 634, 636], "ζ = 1/4*": [23, 26, 32, 36, 49, 63, 69, 77, 92, 111, 125, 132, 140, 141, 149, 153, 157, 159, 169, 175, 177, 187, 189, 192, 200, 210, 214, 218, 231, 246, 250, 260, 262, 270, 277, 286, 287, 294, 304, 317, 422, 451, 464, 472, 473, 476, 478, 489, 492, 504, 594, 618, 629, 637], "ζ = 1/2": [26, 35, 40, 43, 56, 62, 74, 92, 106, 109, 119, 128, 132, 141, 146, 153, 155, 158, 162, 171, 175, 189, 190, 202, 206, 208, 212, 221, 230, 252, 254, 256, 258, 272, 276, 283, 292, 294, 296, 318, 423, 450, 468, 472, 473, 475, 479, 488, 492, 496, 609, 612, 630, 634]}}, "density_of_states": {"bin_width_cm-1": 40, "percent_of_modes": [1, 7, 11, 13, 13, 12, 8, 10, 0, 0, 2, 9, 7, 0, 1, 7], "percent_imaginary": "<0.1"}, "mean_frequency_cm-1": null, "zero_point_energy_meV_per_atom": null, "vibrational_entropy_J_per_K_mol_atoms": null, "isochoric_heat_capacity_J_per_K_mol_atoms": null}, "ground_state": {"method": "r²SCAN", "program": "our DFT code", "energy_above_hull_meV_per_atom": 19, "magnetic_order": "none"}, "notes_on_the_results": {"notes": ["The force constants are from frozen waves at 8 distinct wavevectors, on a superlattice that is at least 11 Å across. One more wave was calculated, where the interpolation was imaginary.", "It isn't settled whether any mode is imaginary. The lowest calculated mode is 5i cm⁻¹ at q = (1/2, 0, 0). That mode's stiffness is within the calculation's noise of zero. It has 96% of its kinetic energy on F. F moves furthest.", "The sums over the modes don't count as values, since they need every mode to be real, which is in doubt. With every imaginary mode taken as a real one of the same size, the sums over the zone give a mean frequency of 265 cm⁻¹, a zero-point energy of 49.4 meV per atom, and at 298 K an entropy of 26.0 and a heat capacity of 21.2 J/(K·mol of atoms). The lowest gap in the spectrum runs from 320 to 420 cm⁻¹.", "The dispersion's lines are in the reciprocal axes of the conventional cell, and run from Γ up to the wave that doubles the primitive cell. A point with * is interpolated, which is least sure for the lowest branches, and can make a real mode imaginary. At ζ = 0 the longitudinal modes have their shift for that direction. Here the interpolation may well make the lowest modes too soft.", "The remaining notes are on the crystal's structure and ground state.", "Another structure of this formula, one built by analogy in space group P2_1/c, lies 5 meV per atom below the crystal."]}, "run_times": {"this_property": ["Our DFT code, r²SCAN single point, 56 runs (18 atoms): from 23 s (48 k-points) to 35 s (60 k-points) on 4 vCPUs (AMD EPYC), summing to 24 min.", "Our DFT code, r²SCAN single point, 216 runs: from 11 s (36 atoms, 24 k-points) to 44 s (90 atoms, 12 k-points) on 16 vCPUs (AMD EPYC), summing to 61 min.", "Our DFT code, r²SCAN DFPT permittivity and Born charges with their ground state (18 atoms, 36 k-points, further k-points of its own for the field's response): 36 s on 4 vCPUs (Intel Xeon 6975P-C).", "phonopy, phonon spectrum and thermal properties from given force constants (18 atoms): 5 s on 4 vCPUs (AMD EPYC).", "phonopy, phonon density of states from given force constants (18 atoms): 2 s on 4 vCPUs (AMD EPYC).", "phonopy, phonon dispersion from given force constants (18 atoms): 2 s on 4 vCPUs (AMD EPYC).", "Together these used 18 vCPU-hours."]}}